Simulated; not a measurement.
{"formula": "Sc6SeO12", "space_group": "R-3", "property": "elastic stiffness", "method": {"name": "r²SCAN, from the stresses under strains of about 1% with the atoms relaxed, at 0 K", "program": "dft", "known_error": "In our tests of r²SCAN on semiconductors and insulators without moments, the bulk modulus was typically 6% from the measured one (167 crystals), and the shear modulus 4%, mostly too high (57)."}, "notes": ["The constants are the independent ones, in Voigt's notation, with x along a and y in the plane of a and b.", "The first three moduli are a polycrystal's, as Hill's means of Reuss's and Voigt's bounds, and they give the sound speeds and the Debye temperature. The hydrostatic bulk modulus is a single crystal's, in the limit of zero pressure. The minimum conductivity is Cahill's estimate of what vibrations alone would carry in the same solid fully disordered, at high temperature, and isn't the crystal's.", "An elastically stable crystal can still have unstable vibrations.", "The remaining notes are on the crystal's structure and ground state.", "The gap in r²SCAN is typically 20 to 30% too narrow, by our tests."], "values": {"bulk_modulus_GPa": 184, "shear_modulus_GPa": 86.8, "young_modulus_GPa": 225, "poisson_ratio": 0.3, "elastically_stable": true, "elastic_constants_GPa": {"C11": 291, "C12": 146, "C13": 122, "C33": 295, "C44": 108, "C14": -13.3, "C15": 16.4}, "density_g_per_cm3": 4.32, "hydrostatic_bulk_modulus_GPa": 184, "bulk_modulus_bounds_GPa": [184, 184], "shear_modulus_bounds_GPa": [83.3, 90.2], "universal_anisotropy_index": 0.42, "bulk_over_shear_modulus": 2.12, "young_moduli_along_x_y_z_GPa": [194, 194, 226], "linear_compressibilities_along_x_y_z_per_TPa": [1.74, 1.74, 1.94], "longitudinal_sound_speed_km_per_s": 8.33, "transverse_sound_speed_km_per_s": 4.48, "mean_sound_speed_km_per_s": 5.0, "debye_temperature_K": 671, "minimum_lattice_thermal_conductivity_W_per_m_K": 2.0}, "structure": {"cell": {"a": 9.091, "c": 8.712}, "sites": [["Sc", "18f", 0.0406, 0.2545, 0.6417], ["Se", "3a", 0, 0, 0], ["O", "18f", 0.0283, 0.2225, 0.3993], ["O", "18f", 0.0399, 0.1841, 0.8875]], "relaxed_in": "r²SCAN", "starting_structure": "a calculated one from the Alexandria database"}, "ground_state": {"method": "r²SCAN", "program": "dft", "energy_above_hull_meV_per_atom": 2, "magnetic_order": "none"}, "run_times": {"this_property": ["r²SCAN relaxation in a fixed cell for the elastic constants, 4 runs (19 atoms, 100 k-points, 5 steps): 59 to 89 s each on 4 vCPUs (Intel Xeon), summing to 4.5 min.", "r²SCAN relaxation in a fixed cell for the elastic constants (19 atoms, 100 k-points, 2 steps): 3 s on one H100 GPU.", "Together these used 18 vCPU-minutes and 3 s of an H100."]}}